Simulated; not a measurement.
{"formula": "KB3H8", "space_group": "Cmcm", "property": "lattice thermal conductivity", "of": {"temperature_K": 300}, "method": {"name": "harmonic phonons by finite displacements in r²SCAN", "program": "Our DFT code for the forces and phonopy 4.13 for the interpolation, with our own scripts for the force constants and sums", "known_error": "In our tests of r²SCAN, 11 of 136 crystals with a measured structure had an imaginary mode, and in 7 crystals whose lowest mode was at 20i to 73i cm⁻¹, VASP's lay within 9 cm⁻¹ of it."}, "notes": ["Wavevectors q are in the reciprocal axes of the conventional cell.", "The remaining notes are on the crystal's structure and ground state.", "The gap in r²SCAN is typically 20 to 30% too narrow, by our tests."], "caution": "The crystal's structure or ground state is in some doubt; see the notes after the results.", "structure": {"cell": {"a": 7.243, "b": 7.974, "c": 8.046}, "sites": [["K", "4c", 0, 0.1657, 0.25], ["B", "4c", 0, 0.5912, 0.25], ["B", "8f", 0, 0.2172, 0.6383], ["H", "8f", 0, 0.3612, 0.5738], ["H", "8g", 0.1397, 0.5097, 0.25], ["H", "16h", 0.1408, 0.1552, 0.5872]], "relaxed_in": "r²SCAN", "starting_structure": "a measured one from the Crystallography Open Database"}, "values": {"conductivity_W_per_m_K": null}, "ground_state": {"method": "r²SCAN", "program": "our DFT code", "energy_above_hull_meV_per_atom": 56, "magnetic_order": "none"}, "notes_on_the_results": {"notes": ["No conductivity was calculated, since the Boltzmann equation needs every phonon to be real.", "There are imaginary modes at 3 of the 6 wavevectors that were calculated. The lowest calculated mode is 26i cm⁻¹ at the zone-boundary point q = (1, 0, 0). It has 62% of its kinetic energy on K, 23% on B and 15% on H, and moves the atoms mostly along a. H moves furthest. So the crystal would distort at 0 K, unless zero-point motion prevents it. Heat can make such a structure stable, which harmonic phonons can't show.", "The remaining notes are on the crystal's structure and ground state.", "Its volume ends 6% smaller than in the measured structure from which it began, which is beyond the usual error."]}, "run_times": {"this_property": ["Our DFT code, r²SCAN single point (24 atoms, 64 k-points): 12 s on 4 vCPUs (Intel Xeon).", "Our DFT code, r²SCAN single point, 97 runs: from 3 s (24 atoms, 64 k-points) to 29 s (48 atoms, 32 k-points) on 16 vCPUs, summing to 19 min.", "Our DFT code, r²SCAN DFPT permittivity and Born charges with their ground state (24 atoms, 48 k-points, further k-points of its own for the field's response): 19 s on 16 vCPUs (Intel Xeon).", "phonopy, phonon spectrum and thermal properties from given force constants (24 atoms): 17 s on 4 vCPUs (Intel Xeon).", "phonopy, phonon density of states from given force constants (24 atoms): 5 s on 4 vCPUs (Intel Xeon).", "Together these used 5.2 vCPU-hours."]}}